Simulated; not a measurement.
{"formula": "CaMnO3", "space_group": "Imma", "property": "magnetic ground state among collinear orders", "method": {"name": "r²SCAN+U (U = 1.7 eV on Mn)", "program": "dft", "known_error": "On oxides and halides with a U in our tests, it told rightly whether a magnet has a net moment or is an antiferromagnet in 158 of 184, missed measured ordered moments by 0.3 μB on average, and gave an order to 10 of 11 that really have none. Its competing phases and elements may have used any of our builds. Put on one zero, their energies agreed within 0.13 meV per atom in nine of ten, but about one magnetic run in fifty ended in another state."}, "notes": ["The moments are spins alone, and a site's is that within a sphere whose radius is about 0.4 of its atom's shortest bond.", "In our tests on oxides, the gap in r²SCAN with a U missed measured ones by 0.5 eV on average, and was about as often too wide as too narrow."], "caution": "Some of these results are doubtful; see the notes after them.", "values": {"magnetic_order": "antiferromagnetic", "kind_of_order_is_decided_in_this_method": true, "net_moment_μB_per_formula_unit": 0.0, "site_moments_μB": {"Mn": [2.52, -2.52]}, "list_of_orders": [{"order": "the ground state's order (spins opposed in all of the Mn–Mn pairs at 3.70 Å, all at 3.74 Å and none at 5.26 Å)", "energy_meV_per_magnetic_atom": -27}, {"order": "spins opposed in none of the Mn–Mn pairs at 3.70 Å, all at 3.74 Å and 4/5 at 5.26 Å", "energy_meV_per_magnetic_atom": -26}, {"order": "spins opposed in all of the Mn–Mn pairs at 3.70 Å, half at 3.74 Å and 3/5 at 5.26 Å", "energy_meV_per_magnetic_atom": -23}, {"order": "spins opposed in none of the Mn–Mn pairs at 3.70 Å, half at 3.74 Å and 3/5 at 5.26 Å", "energy_meV_per_magnetic_atom": -16.9}, {"order": "parallel spins", "energy_meV_per_magnetic_atom": 0}]}, "structure": {"cell": {"a": 5.251, "b": 7.394, "c": 5.31}, "sites": [["Ca", "4e", 0, 0.25, 0.4921], ["Mn", "4a", 0, 0, 0], ["O", "4e", 0, 0.25, 0.9245], ["O", "8g", 0.25, 0.0414, 0.25]], "relaxed_in": "r²SCAN+U (U = 1.7 eV on Mn)", "starting_structure": "a calculated one from the Open Quantum Materials Database"}, "ground_state": {"method": "r²SCAN+U", "program": "dft", "energy_above_hull_meV_per_atom": 22}, "notes_on_the_results": {"notes": ["By their coarse meshes of k-points, the list's energies can be several meV off.", "The crystal's relaxation began in space group C2/c with 20 atoms in the primitive cell, and ended within 0.03 Å of the higher symmetry of space group Imma.", "Another structure of this formula, one from the Materials Project in space group Pnma, lies 9 meV per atom below the crystal.", "Spins are opposed in all of the Mn–Mn pairs at 3.70 Å and in all at 3.73 Å. The spins form alternating (011) layers, 2.2 Å apart. The pairs that O bridges at over 140° are Mn–O–Mn at 3.70 Å (156°) and 3.73 Å (161°), all opposed.", "This is the lowest state found from 12 collinear starts. The list's distances and energies, per Mn, are from rougher runs with fewer k-points, on the structure relaxed from parallel spins. With the two compared states relaxed and with the full k-points, this state lies 30 meV per Mn below parallel spins. The list leaves out further states, from −13.3 up."]}}